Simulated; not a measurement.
{"formula": "Ba2GeP2", "space_group": "P2_1/c", "property": "point defect", "of": {"defect": "Ge vacancy"}, "method": {"name": "HSE06 supercell at one k-point, with the atoms held where r²SCAN+rVV10 left them after a search in PBEsol, and corrected for its size", "program": "VASP 6.6.1, with our DFT code for the band gap and the permittivities, and pydefect 0.10.1 for the correction"}, "notes": ["Charges from +2 to −4 were calculated, in a supercell of 60 atoms whose images lie 9.5 Å apart. There, at one mean-value k-point, away from Γ, VASP relaxed 33 defect structures with PBEsol, and then, with r²SCAN+rVV10, the best at each charge that the defect held. A relaxation stops, often at its first step in the second functional, once it is predicted to gain under 4 meV more in the first or 8 meV in the second, and that gain is counted. One that runs out of steps may have up to 50 meV left. The size correction (after Kumagai and Oba) uses a static permittivity of 14.8 to 19.2 by axis.", "At the higher charges, the vacancy's holes can bond the anions around it in many ways. So further starting structures brought those anions together, or moved one towards the empty site. The most promising new structures, if any, were also relaxed in r²SCAN+rVV10, and count where it finds them clearly lower. A still lower one isn't ruled out.", "Only the nearest neighbours are listed, so longer bonds may be left out."], "caution": "Some of these results are doubtful; see the notes after them.", "values": {"host_band_gap_eV": 0.94, "stable_charges": [2, 0, -1], "further_charges_may_be_stable": true, "transition_levels": [{"charges": "+2/0", "above_valence_band_eV": 0.55, "below_conduction_band_eV": 0.39}, {"charges": "0/-1", "above_valence_band_eV": 0.85, "below_conduction_band_eV": 0.09}]}, "structure": {"cell": {"a": 8.561, "b": 9.536, "c": 7.493, "beta": 105.97}, "sites": [["Ba", "4e", 0.0077, 0.1427, 0.2611], ["Ba", "4e", 0.4805, 0.6628, 0.0993], ["Ge", "4e", 0.357, 0.0296, 0.9737], ["P", "4e", 0.2369, 0.5988, 0.6582], ["P", "4e", 0.2446, 0.096, 0.6726]], "relaxed_in": "r²SCAN+rVV10", "starting_structure": "a calculated one from the Materials Project"}, "ground_state": {"method": "r²SCAN+rVV10", "program": "our DFT code", "energy_above_hull_meV_per_atom": 0, "magnetic_order": "none"}, "notes_on_the_results": {"notes": ["VASP then ran HSE06 on seven of the defect's structures and on the perfect cell, with the atoms held. Those are the states that were stable in r²SCAN or might become so, and the hybrid hasn't tested any other charge. The valence-band top is the perfect cell's highest level, moved by r²SCAN's step from its k-point to the true top, and the gap of 0.9 eV is HSE06's by our DFT code.", "As the Fermi level rises through the gap, the defect's charge goes from +2 to 0, then −1. (+2/0) lies 0.55 eV above the valence-band top and 0.39 eV below the conduction-band bottom. It takes more than one electron at once, but there the charge +1 lies 0.00 eV higher, so near that a negative U isn't shown. (0/−1) lies 0.85 eV above the valence-band top and 0.09 eV below the conduction-band bottom.", "Counting from the valence-band top, the study from r²SCAN+rVV10's energies, in the same gap, has (+2/+1) at 0.47 eV; (+1/0) at 0.53 eV; (0/−1) at 0.79 eV.", "At a charge of −1, with one unpaired electron and 50% of the atoms' spin on one Ge and one P, one P atom nearby moves 2.3 Å, into the empty site, and then has 1 P at 2.18 Å and 1 Ge at 2.44 Å. At a charge of 0, one P atom nearby moves 2.3 Å, into the empty site, and then has 1 P at 2.16 Å and 1 Ge at 2.33 Å. At a charge of +2, one P atom nearby moves 2.3 Å, into the empty site, and then has 1 P at 2.15 Å and 1 Ge at 2.33 Å.", "The level (0/−1) lies so near the conduction-band bottom that the charge −1 may not be stable.", "The remaining notes are on the crystal's structure and ground state.", "At its size, the gap in r²SCAN+rVV10 is typically 20 to 40% too narrow, by our tests, and can be under half the real one."], "on_the_method": {"known_error": "This sort of defect wasn't checked systematically, but donors' levels deeper than 0.1 eV were 0.3 eV from measured ones on average, and anion vacancies' 0.5 eV."}}, "run_times": {"this_property": ["Our DFT code, r²SCAN single point (20 atoms, 20 k-points): 18 s on 4 vCPUs (AMD EPYC).", "Our DFT code, r²SCAN single point (20 atoms, 72 k-points): 11 s on 16 vCPUs (AMD EPYC).", "Our DFT code, r²SCAN single point with band energies, 5 runs (20 atoms): from 12 s (36 k-points, bands at 4 k-points) to 28 s (40 k-points, bands at 103 k-points) on 16 vCPUs, summing to 95 s.", "Our DFT code, HSE06 single point with band energies (20 atoms, 36 k-points, bands at 2 k-points): 4.2 min on 32 vCPUs (Intel Xeon).", "Our DFT code, r²SCAN DFPT Γ-point phonons, permittivity and Born charges with their ground state (20 atoms, 40 k-points, further k-points of its own for the field's response): 3.3 min on 16 vCPUs (Intel Xeon).", "pydefect, finite-size charge corrections, 52 runs: 1 to 6 s each on 4 vCPUs, summing to 2.1 min.", "Its runs, timed or not, include those on the perfect crystal, and the semilocal search for the defect's structures."]}}